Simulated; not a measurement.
{"property": "core-level binding energies and their shifts (XPS)", "surface": "bare Co(0001)", "species": "ClF3 (chlorine trifluoride), after a reaction on the surface. It is split into Cl (bonded to the surface's Co) and 3 × F (bonded to the surface's Co). Within the adsorbate 3 Cl–F bonds opened.", "structure_from": "r²SCAN+rVV10 in our DFT code relaxed it, after a search with a learned potential. That search was for the whole adsorbate and met this product on the way, so other products may lie lower, and the barrier to it wasn't calculated. In that functional it lies at -11.23 eV from the clean slab and the free adsorbate.", "series": ["Core levels of the products of the adsorption of fluorinating gases on bare Co(0001), changing the gas", "Core levels of the products of the adsorption of the compounds MF3 on bare Co(0001), changing the central atom M", "Core levels of the products of the adsorption of ClF3 on the close-packed faces of bare metals, changing the metal", "Core levels of the products of the adsorption of ClF3 on the metals, nitrides and oxides that meet in selective deposition, changing the surface"], "slab": "The slab was cut from the bulk crystal, with 4 atomic layers. The lowest 2 are held at the bulk's places. Here its cell has 64 Co, Cl and 3 F in all, on 0.84 nm², which makes 1.19 of the added species per nm².", "definition": "A binding energy is the energy that takes one electron out of that atom's core shell, with the other electrons relaxed and the nuclei held, as in the main line of an X-ray photoelectron spectrum (XPS). It counts from the Fermi level. For a shift from a gas, the clean face's work function is added. A shift is this line less the other, so that a positive one is a higher binding energy. Its initial-state part is the change in the depth of the shell's Kohn–Sham level without a hole, and its final-state part is the rest, which is negative where the hole is better screened. Satellites, multiplets and vibrations are left out.", "method": "Plane-wave PAW DFT in VASP 6.6.1, in r²SCAN, RPBE and PBEsol, all on that one structure, with a cutoff of 450 eV, real-space projectors, Gaussian smearing of 0.15 eV, a shifted 3×3 mesh, and the Coulomb kernel cut off across the vacuum. The PAW files are Co, Cl_GW and F. Each energy is the difference of two self-consistent total energies, with and without the hole (ΔSCF). The hole is spherical and has no spin, and the rest of the core is frozen. The runs are spin-polarised, with a free moment. The electron goes to the Fermi level. Our own classical correction, for a charge and its mirror image with the calculated dipole, takes out the repulsion of the hole's periodic images. Charges are Bader's, from critic2, and count the hole's own. They're only a rough guide to a shift, since a hole makes its atom's basin swell, and the border between two atoms of one element moves easily. So a species' gain of Bader electrons overstates what the hole draws from the slab, most of all where its atom is bonded to the surface. A bond here is a distance within about 0.4 Å of the sum of two covalent radii.", "scale": "The calculation gives only differences, so each functional is made to match one measured line of each element, which no shift depends on: Cl 2p3/2 at 207.39 eV in HCl gas (as given by Beach, 1985); F 1s at 694.31 eV in HF gas (as given by Beach, 1985); Co 2p3/2 at 778.06 eV from the Fermi level in CoTe₂ (as given by Shelke et al., 2025).", "known_errors": "Our lab check was on faces of metals, clean and with atoms or small molecules. r²SCAN missed 19 measured shifts of the substrate's own top atoms by 0.07 eV on average, or 20% of their mean size (RPBE by 0.06 eV and PBEsol by 0.06 eV), and by 0.1 at most, and had the right sign in 15 of the 15 of 0.2 eV or more. It missed 34 binding energies by 0.20 eV on average, or 0.05% (RPBE by 0.26 eV and PBEsol by 0.27 eV), and by 0.7 at most. In a change of those from one species or surface to another it missed by 0.29 eV, or 23% of the changes' mean size. That met our own marks. It had no case like this one, with such a species on this sort of substrate, so these values' errors may be larger. The scale of Co is set in a metallic crystal, and carries over to other materials less well. On such scales r²SCAN's binding energies of gases were off from measurements by -0.1 to +0.1 eV for Sn, -1.2 to -0.3 eV for Ti, -1.1 to -0.3 eV for Cr, +0.3 to +0.4 eV for Fe and +0.2 to +0.9 eV for Co (at most 0.3%), and no other element was tested. A distance between such a line and another element's has that error too, and shifts between like compounds should be surer. On the molecules by which we chose the PAW files, r²SCAN's shifts differed on average from those of all-electron PySCF, whose whole core relaxes, by 0.09 eV for Cl (3%; 7 molecules; 0.03 eV in the final-state part alone), 0.03 eV for F (3%; 8 molecules; 0.01 eV in the final-state part alone) and 0.04 eV for Co (5%; 2 molecules; 0.17 eV in the final-state part alone). In tests on Al, Cu or Ru, a line moved by 0.02 eV on average and 0.07 at most with the holes twice as far apart, at the same coverage (6 holes, in PBEsol); by 0.01 eV on average and 0.02 at most with a finer k-mesh (6 holes, in PBEsol); by 0.04 eV on average and 0.14 at most with a cutoff of 600 eV and exact projectors (6 holes, in r²SCAN). At the top of a tall species the holes' distance moved one by 0.11 eV. No thicker slab of a metal was tested. No shift of a surface species from a free molecule was checked against measurements, and such a one also has the error of the face's vacuum level. The lines are for this coverage, and include the field of the species in the other cells. In three PBEsol tests outside metals, a quarter of the coverage moved a line by 0.14 to 0.37 eV, or 14 to 27% of the species' change to the vacuum level. A line also depends on its structure: bonds 0.02 Å shorter moved one molecule's Hf 4f by 0.22 eV.", "substrate": {"about": "Its own lines are of a hole in a supercell of 36 atoms of the bulk crystal, at the slab's calculated lattice. The scales' crystals have lattices of their own, so even a pure metal's line can differ a little from the one that sets its scale.", "binding_energy_eV": {"Co 2p3/2": {"r²SCAN": 778.42, "RPBE": 778.29, "PBEsol": 778.35}}, "clean_face's_work_function_eV": {"r²SCAN": 5.01, "RPBE": 4.78, "PBEsol": 5.1}, "work_function_with_the_species_in_r²SCAN_eV": 5.46}, "lines": [{"line": "Cl 2p3/2", "atom": "Cl1", "which_is": "Cl, bonded to 3 Co of the surface", "atoms_like_it_with_itself": 1, "bond_lengths_ang": {"surface Co": [2.28, 2.32, 2.41]}, "height_over_the_clean_face's_outermost_heavy_atom_ang": 1.9, "binding_energy_eV": {"r²SCAN": 198.53, "RPBE": 198.62, "PBEsol": 198.64}, "shifts": [{"from": "free ClF3's Cl bonded to 3 F", "eV": {"r²SCAN": -9.24, "RPBE": -9.09, "PBEsol": -8.84}, "initial-state_part_in_r²SCAN_eV": -5.38, "final-state_part_in_r²SCAN_eV": -3.86}], "in_r²SCAN": {"bader_charge_without_and_with_the_hole_e": [-0.51, -0.02], "species'_gain_of_bader_electrons_with_the_hole": 0.55, "correction_for_the_hole's_images_already_included_eV": -0.02}}, {"line": "F 1s", "atom": "F2", "which_is": "F, bonded to 3 Co of the surface", "atoms_like_it_with_itself": 3, "bond_lengths_ang": {"surface Co": [1.97, 2.02, 2.1]}, "height_over_the_clean_face's_outermost_heavy_atom_ang": 1.5, "binding_energy_eV": {"r²SCAN": 683.72, "RPBE": 683.73, "PBEsol": 683.84}, "shifts": [{"from": "free ClF3's F bonded to Cl (the mean of 3 such atoms, at 693.16 eV in r²SCAN, which lie from 692.35 to 694.77)", "eV": {"r²SCAN": -4.43, "RPBE": -4.48, "PBEsol": -4.23}, "initial-state_part_in_r²SCAN_eV": -1.27, "final-state_part_in_r²SCAN_eV": -3.16}], "in_r²SCAN": {"bader_charge_without_and_with_the_hole_e": [-0.69, -0.05], "species'_gain_of_bader_electrons_with_the_hole": 0.41, "correction_for_the_hole's_images_already_included_eV": -0.01}}, {"line": "Co 2p3/2", "atom": "Co3", "which_is": "surface Co bonded to 9 Co, and to 2 F of the species", "atoms_like_it_with_itself": 1, "bond_lengths_ang": {"Co": "2.40 to 2.57", "species F": [2.05, 2.06]}, "height_over_the_clean_face's_outermost_heavy_atom_ang": 0.1, "doubt": "The atom has a moment, so its measured line is split by the hole's spin, and this is only about the mean of those parts.", "binding_energy_eV": {"r²SCAN": 778.4, "RPBE": 778.15, "PBEsol": 778.2}, "shifts": [{"from": "the substrate's own line", "eV": {"r²SCAN": -0.02, "RPBE": -0.14, "PBEsol": -0.15}, "initial-state_part_in_r²SCAN_eV": -0.16, "final-state_part_in_r²SCAN_eV": 0.14}], "in_r²SCAN": {"bader_charge_without_and_with_the_hole_e": [0.37, 0.2], "moment_without_and_with_the_hole_muB": [2.03, 0.7], "correction_for_the_hole's_images_already_included_eV": 0.0}}, {"line": "Co 2p3/2", "atom": "Co4", "which_is": "surface Co bonded to 9 Co, and to F and Cl of the species", "atoms_like_it_with_itself": 1, "bond_lengths_ang": {"Co": "2.43 to 2.60", "species F": [2.1], "species Cl": [2.41]}, "height_over_the_clean_face's_outermost_heavy_atom_ang": 0.2, "doubt": "The atom has a moment, so its measured line is split by the hole's spin, and this is only about the mean of those parts.", "binding_energy_eV": {"r²SCAN": 778.29, "RPBE": 778.07, "PBEsol": 778.13}, "shifts": [{"from": "the substrate's own line", "eV": {"r²SCAN": -0.13, "RPBE": -0.22, "PBEsol": -0.23}, "initial-state_part_in_r²SCAN_eV": -0.23, "final-state_part_in_r²SCAN_eV": 0.1}], "in_r²SCAN": {"bader_charge_without_and_with_the_hole_e": [0.31, 0.15], "moment_without_and_with_the_hole_muB": [1.96, 0.61], "correction_for_the_hole's_images_already_included_eV": 0.0}}, {"line": "Co 2p3/2", "atom": "Co5", "which_is": "surface Co bonded to 9 Co, and to Cl of the species", "atoms_like_it_with_itself": 2, "bond_lengths_ang": {"Co": "2.41 to 2.54", "species Cl": [2.32]}, "height_over_the_clean_face's_outermost_heavy_atom_ang": 0.0, "doubt": "The atom has a moment, so its measured line is split by the hole's spin, and this is only about the mean of those parts.", "binding_energy_eV": {"r²SCAN": 778.22, "RPBE": 778.04, "PBEsol": 778.09}, "shifts": [{"from": "the substrate's own line", "eV": {"r²SCAN": -0.2, "RPBE": -0.26, "PBEsol": -0.26}, "initial-state_part_in_r²SCAN_eV": -0.22, "final-state_part_in_r²SCAN_eV": 0.02}], "in_r²SCAN": {"bader_charge_without_and_with_the_hole_e": [0.15, 0.02], "moment_without_and_with_the_hole_muB": [1.87, 0.54], "correction_for_the_hole's_images_already_included_eV": 0.0}}, {"line": "Co 2p3/2", "atom": "Co6", "which_is": "surface Co bonded to 9 Co, and to F of the species", "atoms_like_it_with_itself": 6, "bond_lengths_ang": {"Co": "2.40 to 2.57", "species F": [2.02]}, "height_over_the_clean_face's_outermost_heavy_atom_ang": 0.0, "doubt": "The atom has a moment, so its measured line is split by the hole's spin, and this is only about the mean of those parts.", "binding_energy_eV": {"r²SCAN": 778.33, "RPBE": 778.13, "PBEsol": 778.18}, "shifts": [{"from": "the substrate's own line", "eV": {"r²SCAN": -0.08, "RPBE": -0.16, "PBEsol": -0.17}, "initial-state_part_in_r²SCAN_eV": -0.12, "final-state_part_in_r²SCAN_eV": 0.04}], "in_r²SCAN": {"bader_charge_without_and_with_the_hole_e": [0.2, 0.06], "moment_without_and_with_the_hole_muB": [1.96, 0.61], "range_of_the_like_atoms'_initial-state_shifts_from_this_one_eV": [-0.01, 0.05], "correction_for_the_hole's_images_already_included_eV": 0.0}}], "agreement_of_the_functionals": {"shifts_whose_sign_they_agree_on": 4, "shifts_whose_sign_they_disagree_on": 0, "other_shifts_within_0.1_eV_of_zero_in_one_or_more": 2, "their_mean_span": "0.17 eV, or 7% of the shifts' mean size"}, "clean_face's_top_atoms'_binding_energies_in_r²SCAN_eV": ["Co bonded to 9 Co, 0.0 Å deep: 778.28", "Co bonded to 12 Co, 1.9 Å deep: 778.47"], "structure": {"about": "In Å, with z along the outward normal. The atoms with lines are numbered, and the rest of the species and the slab's nearest atoms follow.", "cell_ang": [[9.853, 0.0, 0.0], [-4.927, 8.533, 0.0], [0.0, 0.0, 18.0]], "atoms": ["Cl1 0.00 0.00 0.00", "F2 -1.46 -2.52 -0.43", "Co3 -0.13 5.53 -1.77", "Co4 -1.46 -0.87 -1.71", "Co5 1.08 -0.89 -1.85", "Co6 -1.45 3.32 -1.85", "F -1.49 6.28 -0.44", "F -0.15 3.94 -0.45", "Co -2.66 -3.06 -1.90", "Co 1.10 3.33 -1.89", "Co -1.41 7.68 -1.87", "Co -2.70 5.48 -1.85", "Co -0.14 -3.10 -1.84", "Co -0.17 1.25 -1.89", "Co -1.41 1.96 -3.83", "Co 1.05 -2.32 -3.79", "Co -0.19 -0.20 -3.78", "Co 2.28 -0.21 -3.83", "Co -2.67 1.25 -1.94", "Co -2.64 4.09 -3.82", "Co -3.87 3.36 -1.94", "Co -3.87 -0.87 -1.94", "Co -0.19 4.09 -3.79", "Co 2.30 1.24 -1.95", "Co 1.04 6.20 -3.81", "Co -1.41 6.20 -3.79", "Co -2.63 -0.20 -3.82", "Co -1.41 -2.31 -3.79", "Co -1.41 -5.21 -1.94", "Co -3.88 1.94 -3.85", "Co 1.04 1.95 -3.84", "Co -2.65 -4.45 -3.84"]}, "run_times": ["the ground state of a slab in VASP, in PBEsol and then RPBE and then r²SCAN (68 atoms): 2,996 s on 16 vCPUs (AMD EPYC).", "a core hole of a slab in VASP, in PBEsol and then RPBE and then r²SCAN, 6 runs (68 atoms): 2,683 to 6,646 s each on 16 vCPUs (AMD EPYC, Intel Xeon)."]}